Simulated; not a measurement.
{"reaction": "[TiOCl₂(OH)₂(H₂O)]²⁻ + H⁺ + e⁻ ⇌ [TiCl₂(OH)₃(H₂O)]²⁻", "what": "Reduction of Ti(IV) with 2 × chloride, at a net charge of −2, to Ti(III), with a proton for each electron", "ligand": {"name": "chloride", "as_a_neutral_molecule": "HCl", "SMILES_without_its_movable_protons,_and_with_its_donors_numbered": "[Cl-:1]"}, "about": "An equilibrium in water at 25 °C and infinite dilution, of the sort that decides what wet etches, cleans and polishes dissolve and keep in solution. A complex here has one central atom, and is given in its lowest form found, with whatever number of bound waters that has. Ions and ligands are crossed to fill series, so many of these species would really precipitate, polymerise or react further, or form too slowly to be seen, and none of that is considered.", "series": ["Reduction of M(IV) with 2 × chloride, at a net charge of −2, to M(III), with a proton for each electron", "Reduction of Ti(IV) with 2 × L, at a net charge of −2, to Ti(III), with a proton for each electron", "Reduction of Ti(IV) with n × chloride, at a net charge of −2, to Ti(III), with a proton for each electron", "Reduction of Ti(IV) with 2 × chloride, at a net charge of q, to Ti(III), with a proton for each electron"], "method": {"solvent": "There are two models of the water, both inside a continuum. The fuller one gives each solute 12 explicit outer waters, beyond any that are bound to its centre. The other has no outer waters. The continuum has no hydrogen bonds, and hydrates small or highly charged ions too weakly, so without outer waters a reaction that neutralises charge is often too favourable by many powers of ten.", "structures": "The learned potential OrbMol-v2, with a cheap continuum and corrections from DFT, searched the number of bound waters, the donors, the protons' places, the shape and the conformation. The lowest forms were then relaxed in B3LYP-D4 by PySCF, in C-PCM water with SMD's radii, with def2-SVP on H to F, def2-TZVP on heavier atoms (less the main groups' f functions), and diffuse functions on N, chalcogens and halogens. They were ranked by their free energy in ωB97M-V, the main method, less 8 kJ/mol for each bound water, which is our estimate of its gain from outer waters. The lowest was given outer waters, as were any close second and any likely form with one or two more bound waters, which may last only among outer ones. The lowest of those was then taken, by that method and the potential's vibrations, or by DFT's own where those were in doubt. It's used in every method. The model with no outer waters uses the form from which that cluster was begun, which needn't be its own lowest. Except under its clusters, a species is described below as it is with no outer waters.", "outer_waters": "The learned potential searched about 250 arrangements of the outer waters on that form, and B3LYP-D4 relaxed the whole of the likeliest cluster in which the solute keeps its protons and ligands. Its vibrations are from one-sided differences of DFT's forces, less the potential's estimate of their anharmonic error. A solute X has the chemical potential of X(H₂O)₁₂, less that of (H₂O)₁₂ at a twelfth of the liquid's concentration. One minimum so stands for the liquid's many arrangements. Bound waters may come off as it relaxes, which leaves more than 12 outer ones, and those further ones are subtracted at water's own chemical potential. The solute's conformation isn't searched again among the waters, so it may keep an inner hydrogen bond that they would really open. A free ligand, or an ion with only water's ligands, usually has the mean of two or three independent searches. Any CCSD(T) value with outer waters is ωB97M-V's, plus what CCSD(T) changes in the reaction without them, in which each proton is for this counted as H₃O⁺ less H₂O. There is none if a species has another form among the waters.", "free_energies": "All methods share the terms for nuclear motion: a rigid rotor with B3LYP-D4's unscaled harmonic vibrations, from differences of its forces, with Grimme's free-rotor entropy for modes under about 100 cm⁻¹. Small imaginary wavenumbers, which waters' nearly free turns often give, count as real. The terms include the spin's multiplicity and the symmetry number, which for a complex and its clusters is that of its donors on the nearest ideal polyhedron, halved if it's chiral and its ligand isn't. A linear complex has the whole molecule's, if that is larger. Other forms, conformers and orbital degeneracy aren't counted. Solutes are at 1 mol/L, and water is the pure liquid.", "stand_ins": "So it searched again, with a closed-shell element standing in for the centre, for the forms and outer waters of [TiOCl₂(OH)₂]²⁻, and for the forms and outer waters of [TiCl₂(OH)₃(H₂O)]²⁻. DFT relaxed both results with the real element, and the second was taken if it was clearly lower or a new form.", "energies": "Final energies are single points by PySCF, in the def2-TZVPD basis with density fitting, in SMD's continuum of water at 25 °C, with SMD18's radii for Br and I and at least 2 Å for each metal. Elements past Kr have def2's scalar-relativistic core potentials, and there is no other relativity, no spin–orbit coupling and no counterpoise correction. The second continuum is C-PCM, with 1.2 times the van der Waals radii (1.32 Å for H, and at least 2.4 Å for metals) and no surface tensions. The values in a vacuum are on the same structures. There most ions with two or more negative charges don't bind their last electrons, which only the basis holds in. Open shells are unrestricted. Several fillings of the centre's open shell were tried where its levels lie close.", "water": "With outer waters, a water molecule's chemical potential is the step from (H₂O)₁₂ to (H₂O)₁₃, by the means of about 16 searches of each. Without them, it's that of one molecule in the continuum, at 55.34 mol/L.", "electrons": "The electron is at the standard hydrogen electrode, with H₂ gas at 1 bar calculated in the same method.", "properties": "Charges, spins and Wiberg's bond orders are of ωB97M-V's orbitals in SMD, in intrinsic atomic orbitals that are built on the free atoms' Hartree–Fock orbitals. The frontier levels are that calculation's too, where the lowest empty one is often a diffuse state, and the dipole is about the centre of mass.", "tests": "Of 464 species that were searched again with twice the starts, 13 came out over 14 kJ/mol lower with outer waters, which is 2.5 powers of ten in a constant, and 13 as much higher. The largest fall was 25 kJ/mol. Of 925 searches of outer waters on ions that had several, 1 ended over 25 kJ/mol above their middle one, or the lower of two. Such a stray is left out, but wouldn't be noticed in a complex with a ligand, which nearly always has only one. In 189 reactions with no outer waters, ωB97M-V/def2-QZVPPD was 2.9 kJ/mol from the main method on average (4.2% of their free energies' mean size). In 189 reactions with no outer waters, ωB97M-V by Psi4 was 0.9 kJ/mol from the main method on average (1.3% of their free energies' mean size).", "runs": "The runs below include those on rival forms, whose warnings needn't apply to the forms that are used."}, "doubts": ["Some of these results are doubtful; see the notes after them."], "results": [{"model": "with 12 outer waters", "equation": "[TiOCl₂(OH)₂(H₂O)]²⁻ + H⁺ + e⁻ ⇌ [TiCl₂(OH)₃(H₂O)]²⁻", "known_error": "Against 76 potentials that were measured, or follow from measured constants, ωB97M-V's values with 12 outer waters were 0.20 V off on average (34% of their mean size), with a mean error of +0.12. The other methods' average misses were: PBE0-D3(BJ) 0.19, r²SCAN-D4 0.31, CCSD(T) 0.08 (on 12). Between like-charged cases that differ only in the ion or the ligand, the 104 changes were off by 35% of their measured mean size, and 96% of the 83 of 0.2 V or more had the right sign. Within one oxidation state, the 46 changes were off by 14% of their measured mean size, and 100% of the 35 of 0.2 V or more had the right sign. The check of ωB97M-V, whose marks were 0.3 V, 50% and 85%, was passed. For the 2 with this case's charges, the mean error was −0.12. For the 6 with this ligand, the mean error was +0.02, with a standard deviation of 0.19. Too few have this ion to give an error for those.", "scatter": "Independent searches of one solute's outer waters scatter by about 6 kJ/mol, which here is a standard deviation of about 0.08 in the value.", "standard potential against the hydrogen electrode, in V": {"ωB97M-V": -0.15, "PBE0-D3(BJ)": -0.33, "r²SCAN-D4": -0.78}, "agreement": "The 3 methods agree in sign, and span 0.63, or 420% of ωB97M-V's value. They share the structures and the model of the water, whose errors aren't in that spread."}, {"model": "with no outer waters", "equation": "[TiOCl₂(OH)₂]²⁻ + H₂O + H⁺ + e⁻ ⇌ [TiCl₂(OH)₃(H₂O)]²⁻", "known_error": "Against 76 potentials that were measured, or follow from measured constants, ωB97M-V's values with no outer waters were 0.47 V off on average (83% of their mean size), with a mean error of +0.43. The other methods' average misses were: PBE0-D3(BJ) 0.36, r²SCAN-D4 0.27, LC-ωPBE-D3(BJ) 0.44, CCSD(T) 0.29 (on 12). Between like-charged cases that differ only in the ion or the ligand, the 104 changes were off by 29% of their measured mean size, and 99% of the 83 of 0.2 V or more had the right sign. Within one oxidation state, the 46 changes were off by 18% of their measured mean size, and 100% of the 35 of 0.2 V or more had the right sign. The check of ωB97M-V, whose marks were 0.3 V, 50% and 85%, was missed. For the 2 with this case's charges, the mean error was −0.19. For the 6 with this ligand, the mean error was +0.51, with a standard deviation of 0.38. Too few have this ion to give an error for those.", "standard potential against the hydrogen electrode, in V": {"ωB97M-V": -0.37, "PBE0-D3(BJ)": -0.55, "r²SCAN-D4": -0.96, "LC-ωPBE-D3(BJ)": -0.36}, "agreement": "The 4 methods agree in sign, and span 0.60, or 162% of ωB97M-V's value. They share the structures and the model of the water, whose errors aren't in that spread.", "in_another_continuum": {"ωB97M-V in C-PCM": -0.32}}], "change_per_unit_of_pH_V": -0.059, "free_energy's_parts_kJ_per_mol, with H₂ as the reductant": {"ωB97M-V energy in a vacuum": -44.1, "ωB97M-V SMD solvation": 29.4, "B3LYP-D4 nuclear motion, with spin and symmetry": 50.1, "total with no outer waters": 35.5, "ωB97M-V change to the model with outer waters": -20.8, "total with 12 outer waters": 14.7}, "species": [{"species": "[TiOCl₂(OH)₂]²⁻", "spin": "singlet", "coordination_number": 5, "shape": "distorted trigonal bipyramidal", "opposite_each_other": ["Cl and Cl"], "bonds_to_the_centre": [{"donor": "Cl", "B3LYP-D4_lengths_Å": [2.433, 2.557], "ωB97M-V_bond_orders": [0.56, 0.43]}, {"donor": "O", "B3LYP-D4_lengths_Å": [1.674], "ωB97M-V_bond_orders": [1.74]}, {"donor": "OH", "B3LYP-D4_lengths_Å": [1.929, 1.929], "ωB97M-V_bond_orders": [0.68, 0.68]}], "ωB97M-V_charges_e": {"Ti": 1.28, "Cl, on average": -0.66, "OH, on average": -0.57, "O": -0.81}, "most_positive_proton": {"on": "O", "ωB97M-V_charge_e": 0.378, "B3LYP-D4_bond_length_Å": 0.968}, "ωB97M-V_levels_eV": {"highest filled": -9.515, "lowest empty": 0.767}, "ωB97M-V_dipole_D": 3.54, "ωB97M-V_SMD_solvation_energy_kJ_per_mol": -809.6, "B3LYP-D4_zero_point_energy_kJ_per_mol": 77.3, "symmetry_number": 2, "searched": {"relaxations by the learned potential": 396, "constitutions ranked by DFT": 22, "forms that DFT began to relax": 13}, "B3LYP-D4_harmonic_wavenumbers_cm⁻¹": "75 124 142 179 196 208 230 238 244 260 273 520 530 598 600 901 3801 3802", "B3LYP-D4_atoms_Å": "Ti 0.000 0.000 0.000; Cl -0.464 2.388 -0.025; Cl -0.101 -2.508 -0.487; O 0.603 0.109 -1.829; O 1.270 -0.057 1.090; O -1.708 -0.313 0.840; H 0.770 -0.750 -2.244; H -1.950 -1.248 0.910", "forms_compared_with_outer_waters": {"about": "Each is from its own search, and as DFT left it. Their free energies are by ωB97M-V and the learned potential's vibrations, and are unsure by about 10 kJ/mol. ", "forms": [{"form": "[TiOCl₂(OH)₂(H₂O)]²⁻", "spin": "singlet", "shape": "octahedral", "donors": {"Cl": 2, "OH": 2, "O": 1, "H₂O": 1}, "free_energy_kJ_per_mol": 0}, {"form": "[TiOCl₂(OH)₂]²⁻", "spin": "singlet", "shape": "trigonal bipyramidal", "donors": {"Cl": 2, "OH": 2, "O": 1}, "free_energy_kJ_per_mol": 8}]}, "its_clusters_with_outer_waters": [{"its_form_in_this_cluster": {"form": "[TiOCl₂(OH)₂(H₂O)]²⁻", "spin": "singlet", "shape": "octahedral", "donors": {"Cl": 2, "OH": 2, "O": 1, "H₂O": 1}}, "hydrogen_bonds_given_to_the_outer_waters": 3, "hydrogen_bonds_taken_from_them": 9, "ωB97M-V_charge_on_them_e": -0.36, "B3LYP-D4_bonds_to_the_centre_Å": {"Cl": [2.641, 3.18], "O": [1.687], "OH": [1.866, 1.918], "H₂O": [2.117]}, "ωB97M-V_chemical_potential_less_that_with_no_outer_waters_kJ_per_mol": -24.4}], "the_first_cluster's_B3LYP-D4_atoms_Å": "Ti 0.000 0.000 0.000; Cl 1.359 -1.471 -1.722; Cl 2.543 0.079 1.909; O 0.840 1.470 -0.785; O -1.480 -0.056 -0.806; O -0.583 0.805 1.641; O -0.035 -1.860 1.009; H 1.807 1.611 -0.738; H 0.156 0.869 2.270; H 0.766 -2.423 1.177; H -0.737 -2.499 0.697; O 3.919 -2.114 0.156; H 3.327 -1.984 -0.611; H 3.632 -1.394 0.765; O -4.017 0.718 -0.069; H -3.102 0.516 -0.379; H -4.575 0.068 -0.552; O -2.790 -2.159 -1.876; H -2.276 -2.313 -2.697; H -2.336 -1.373 -1.473; O -3.027 -0.142 2.401; H -2.100 0.158 2.213; H -3.519 0.151 1.599; O -1.693 0.702 -3.490; H -1.618 0.533 -2.525; H -1.462 -0.163 -3.877; O -3.467 -2.822 2.343; H -3.183 -3.191 3.193; H -3.262 -1.850 2.400; O 0.504 -4.536 -0.958; H -0.361 -4.391 -0.523; H 0.737 -3.650 -1.302; O -1.905 -3.617 0.251; H -2.310 -3.185 -0.540; H -2.515 -3.424 1.007; O 3.668 1.779 -0.441; H 4.124 1.169 -1.041; H 3.474 1.238 0.361; O -5.354 -1.284 -1.551; H -5.722 -0.926 -2.373; H -4.473 -1.657 -1.804; O 1.934 -3.723 1.342; H 2.732 -3.288 0.965; H 1.537 -4.200 0.580; O -0.903 -2.059 -3.933; H -0.127 -1.967 -3.341; H -0.626 -2.670 -4.632"}, {"species": "[TiCl₂(OH)₃(H₂O)]²⁻", "spin": "doublet", "spins_tried": ["doublet"], "ωB97M-V_⟨S²⟩": 0.752, "coordination_number": 6, "shape": "distorted octahedral", "opposite_each_other": ["Cl and OH", "Cl and OH", "H₂O and OH"], "bonds_to_the_centre": [{"donor": "Cl", "B3LYP-D4_lengths_Å": [2.645, 2.7], "ωB97M-V_bond_orders": [0.34, 0.31]}, {"donor": "OH", "B3LYP-D4_lengths_Å": [1.906, 1.971, 1.976], "ωB97M-V_bond_orders": [0.79, 0.66, 0.64]}, {"donor": "H₂O", "B3LYP-D4_lengths_Å": [2.419], "ωB97M-V_bond_orders": [0.18]}], "ωB97M-V_charges_e": {"Ti": 1.23, "Cl, on average": -0.75, "OH, on average": -0.59, "H₂O": 0.04}, "ωB97M-V_spin_on_the_centre": 0.98, "most_positive_proton": {"on": "O", "ωB97M-V_charge_e": 0.404, "B3LYP-D4_bond_length_Å": 0.975}, "ωB97M-V_levels_eV": {"highest filled": -6.979, "lowest empty": 0.733}, "ωB97M-V_dipole_D": 5.92, "ωB97M-V_SMD_solvation_energy_kJ_per_mol": -810.9, "B3LYP-D4_zero_point_energy_kJ_per_mol": 166.3, "symmetry_number": 1, "searched": {"relaxations by the learned potential": 264, "constitutions ranked by DFT": 11, "forms that DFT began to relax": 14}, "other_forms": [{"form": "[TiCl₂(OH)₃]²⁻", "spin": "doublet", "shape": "trigonal bipyramidal", "donors": {"Cl": 2, "OH": 3}, "free_energy_above_it_with_no_outer_waters_kJ_per_mol": {"ωB97M-V": -11.6, "PBE0-D3(BJ)": -15.0, "r²SCAN-D4": -10.4, "LC-ωPBE-D3(BJ)": -15.8}}], "B3LYP-D4_harmonic_wavenumbers_cm⁻¹": "59 65 78 108 119 131 139 165 174 185 207 218 272 280 340 385 457 488 512 551 569 594 698 708 1593 3615 3724 3775 3780 3812", "B3LYP-D4_atoms_Å": "Ti 0.000 0.000 0.000; Cl -0.577 -1.952 1.690; Cl -0.257 1.977 1.821; O -1.803 0.078 -0.613; O 0.856 1.375 -1.124; O 1.947 -0.097 1.433; O 0.878 -1.379 -1.110; H 1.669 0.655 1.995; H -2.438 -0.550 -0.238; H 0.793 -2.257 -0.708; H 0.846 2.239 -0.685; H 1.711 -0.886 1.954", "forms_compared_with_outer_waters": {"about": "Each is from its own search, and as DFT left it. Their free energies are by ωB97M-V and the learned potential's vibrations, and are unsure by about 10 kJ/mol. ", "forms": [{"form": "[TiCl₂(OH)₃(H₂O)]²⁻", "spin": "doublet", "shape": "octahedral", "donors": {"Cl": 2, "OH": 3, "H₂O": 1}, "free_energy_kJ_per_mol": 0}, {"form": "[TiCl₂(OH)₃]²⁻", "spin": "doublet", "shape": "trigonal bipyramidal", "donors": {"Cl": 2, "OH": 3}, "free_energy_kJ_per_mol": 15}]}, "its_clusters_with_outer_waters": [{"hydrogen_bonds_given_to_the_outer_waters": 3, "hydrogen_bonds_taken_from_them": 10, "ωB97M-V_charge_on_them_e": -0.6, "B3LYP-D4_bonds_to_the_centre_Å": {"Cl": [2.637, 2.949], "OH": [1.924, 1.975, 1.992], "H₂O": [2.182]}, "ωB97M-V_chemical_potential_less_that_with_no_outer_waters_kJ_per_mol": -36.2}], "the_first_cluster's_B3LYP-D4_atoms_Å": "Ti 0.000 0.000 0.000; Cl -0.124 -1.938 1.783; Cl -1.075 1.932 1.952; O -1.827 -0.260 -0.546; O 0.496 1.471 -1.249; O 1.815 0.430 1.132; O 0.915 -1.277 -1.197; H 2.412 1.103 0.736; H -2.463 -0.648 0.073; H 0.926 -2.189 -0.870; H 0.110 2.340 -1.039; H 1.763 0.550 2.107; O 3.557 -0.883 -1.248; H 3.689 0.079 -1.145; H 2.562 -0.975 -1.252; O -2.501 1.187 -4.124; H -2.709 1.619 -3.260; H -2.446 0.235 -3.874; O -2.123 -1.385 -3.072; H -2.014 -1.029 -2.156; H -1.203 -1.500 -3.396; O 2.960 -2.785 0.867; H 3.278 -2.036 0.322; H 2.076 -2.503 1.177; O 0.314 1.391 -3.944; H -0.659 1.392 -4.090; H 0.402 1.425 -2.951; O -1.058 3.839 -0.485; H -1.071 3.440 0.416; H -1.041 4.799 -0.351; O 0.645 -1.382 -3.810; H 0.604 -0.424 -4.034; H 0.747 -1.361 -2.811; O 2.480 -4.329 -1.518; H 2.634 -3.829 -0.688; H 2.736 -3.707 -2.233; O 3.088 1.891 -0.788; H 2.133 1.828 -1.083; H 3.340 2.823 -0.864; O -2.981 2.054 -1.540; H -2.384 2.774 -1.246; H -2.581 1.237 -1.150; O 3.255 -2.442 -3.564; H 3.552 -1.826 -2.860; H 2.372 -2.086 -3.814; O 0.984 0.383 3.758; H 0.280 0.989 3.433; H 0.653 -0.494 3.475"}], "notes_on_the_results": {"doubts": ["[TiOCl₂(OH)₂]²⁻: Other clusters with outer waters were dropped as DFT relaxed them (in 1 attempt, a ligand came off the centre), so any that lasted may be untypical."]}, "run_times": ["a search by a learned potential (OrbMol-v2, with a cheap continuum), with single points by B3LYP-D4 in C-PCM water in PySCF, 2 runs (3 to 14 atoms): 18 to 180 s each on 8 vCPUs (AMD EPYC).", "relaxation of the likeliest forms by B3LYP-D4 in C-PCM water, in PySCF, 5 runs (11 to 14 atoms): 47 to 640 s each on 8 vCPUs (AMD EPYC, Intel Xeon).", "a search by a learned potential (OrbMol-v2, with a cheap continuum), with single points and forces by B3LYP-D4 in C-PCM water in PySCF, 2 runs (12 to 14 atoms): 176 to 223 s each on 8 vCPUs (AMD EPYC).", "a search by a learned potential (OrbMol-v2, with a cheap continuum and a closed-shell stand-in for the centre), with single points and forces by B3LYP-D4 in C-PCM water in PySCF, 2 runs (12 to 14 atoms): 143 to 213 s each on 8 vCPUs (AMD EPYC).", "relaxation of the likeliest forms by B3LYP-D4 in C-PCM water, in PySCF (3 atoms): 17 s on 4 vCPUs (AMD EPYC).", "vibrations by B3LYP-D4 in C-PCM water, in PySCF, 3 runs (2 to 8 atoms): 5 to 163 s each on 4 vCPUs (AMD EPYC).", "def2-TZVPD single points in PySCF, in four functionals in SMD water, and in ωB97M-V also in C-PCM and a vacuum, 8 runs (2 to 12 atoms): 5 to 400 s each on 4 vCPUs (AMD EPYC, Intel Xeon).", "a search for forms with more bound waters by a learned potential (OrbMol-v2, with a cheap continuum), with single points by B3LYP-D4 in C-PCM water in PySCF (14 atoms): 62 s on 8 vCPUs (AMD EPYC).", "a search of outer waters by a learned potential (OrbMol-v2, with a cheap continuum), 4 runs (44 to 48 atoms): 690 to 877 s each on 32 vCPUs (AMD EPYC).", "relaxation with outer waters by B3LYP-D4 in C-PCM water, in PySCF, 8 runs (44 to 48 atoms): 784 to 2,211 s each on 16 vCPUs (AMD EPYC, Intel Xeon).", "a search of outer waters by a learned potential (OrbMol-v2, with a cheap continuum), with a closed-shell stand-in for the centre, 4 runs (44 to 48 atoms): 700 to 1,240 s each on 32 vCPUs (AMD EPYC).", "def2-TZVPD single points in PySCF, in three functionals in SMD water, 4 runs (44 to 48 atoms): 666 to 1,219 s each on 16 vCPUs (AMD EPYC).", "vibrations with outer waters by B3LYP-D4 in C-PCM water, in PySCF, 5 runs (47 to 48 atoms): 1,290 to 2,288 s each on 32 vCPUs (AMD EPYC, Intel Xeon).", "vibrations by B3LYP-D4 in C-PCM water, in PySCF, 2 runs (9 to 12 atoms): 164 to 166 s each on 16 vCPUs (AMD EPYC, Intel Xeon).", "relaxation by B3LYP-D4 in C-PCM water, in PySCF (2 atoms): 17 s on 4 vCPUs (AMD EPYC)."]}